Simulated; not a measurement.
{"formula": "C4H6N4O4", "space_group": "P-1", "property": "Bader charges", "method": {"name": "r²SCAN+rVV10, with Bader's analysis of the density", "program": "our DFT code", "known_error": "In our tests on over 100 crystals, our DFT code's and VASP's mean charges of an element differed by 0.01 e in the median, and by about 0.3 e at most, in perchlorates, where our DFT code's match a calculation with all the electrons."}, "notes": ["Sites are numbered by element in the order of the structure's list, and are given only where an element's atoms differ by 0.05 e or more.", "A Bader charge is not an oxidation state: in a salt it's usually smaller, and in an alloy it also counts how the atoms share the space.", "Our own script averages the atoms' charges, and gives any maximum of the density on a bond between two like atoms of a non-metal or metalloid to those atoms.", "The remaining notes are on the crystal's structure and ground state.", "In a crystal of molecules, the gap in r²SCAN+rVV10 was typically 35 to 45% narrower than by G₀W₀ in our tests."], "structure": {"cell": {"a": 6.184, "b": 6.67, "c": 9.141, "alpha": 72.89, "beta": 72.64, "gamma": 71.87}, "sites": [["C", "2i", 0.2301, 0.1251, 0.0637], ["C", "2i", 0.2352, 0.013, 0.2136], ["C", "2i", 0.2514, 0.1227, 0.3193], ["C", "2i", 0.2545, 0.4497, 0.1133], ["H", "2i", 0.2182, 0.0531, 0.9756], ["H", "2i", 0.2272, 0.8462, 0.2504], ["H", "2i", 0.2468, 0.4161, 0.9005], ["H", "2i", 0.2504, 0.8747, 0.5097], ["H", "2i", 0.2578, 0.1195, 0.5422], ["H", "2i", 0.2708, 0.4159, 0.341], ["O", "2i", 0.2447, 0.568, 0.4829], ["O", "2i", 0.2615, 0.5919, 0.7097], ["O", "2i", 0.2581, 0.2838, 0.6769], ["O", "2i", 0.2581, 0.6401, 0.0709], ["N", "2i", 0.2397, 0.3344, 0.016], ["N", "2i", 0.2555, 0.4791, 0.6234], ["N", "2i", 0.2546, 0.0326, 0.4679], ["N", "2i", 0.2627, 0.3327, 0.2647]], "relaxed_in": "r²SCAN+rVV10", "starting_structure": "a measured one from the Crystallography Open Database"}, "values": {"mean_charges_e": {"C": 0.93, "H": 0.4, "O": -0.74, "N": -0.78}, "charges_of_unlike_sites_e": {"C1": 0.48, "C2": 0.08, "C3": 1.15, "C4": 2.01, "H1": 0.15, "H2": 0.15, "H3": 0.53, "H4": 0.5, "H5": 0.51, "H6": 0.53, "O1": -0.6, "O2": -0.58, "O3": -0.56, "O4": -1.24, "N1": -1.35, "N2": 0.88, "N3": -1.32, "N4": -1.34}, "mean_basin_volumes_Å3": {"C": 7.9, "H": 3.5, "O": 16.0, "N": 11.6}}, "ground_state": {"method": "r²SCAN+rVV10", "program": "our DFT code", "energy_above_hull_meV_per_atom": 304, "magnetic_order": "none"}, "notes_on_the_results": {"notes": ["The basins leave out 2% of the cell, where the density is under 0.001 electrons per bohr³.", "The remaining notes are on the crystal's structure and ground state.", "Its volume ends 7% smaller than in the measured structure from which it began. The calculation leaves out thermal and zero-point expansion.", "Another structure of this formula, in space group R-3, made of separate C₂HO₄ and C₂H₅N₄ groups, lies 167 meV per atom below the crystal."]}, "run_times": {"this_property": ["Our DFT code, r²SCAN+rVV10 single point with Bader charges (36 atoms, 120 k-points): 31 s on 16 vCPUs (Intel Xeon)."]}}